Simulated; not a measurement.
{"formula": "Li3Mn2NpSe6", "space_group": "C2/m", "property": "Bader charges", "method": {"name": "r²SCAN, with Bader's analysis of the density", "program": "our DFT code", "known_error": "In our tests on over 100 crystals, our DFT code's and VASP's mean charges of an element differed by 0.01 e in the median, and by about 0.3 e at most, in perchlorates, where our DFT code's match a calculation with all the electrons."}, "notes": ["A Bader charge is not an oxidation state: in a salt it's usually smaller, and in an alloy it also counts how the atoms share the space.", "Our own script averages the atoms' charges, and gives any maximum of the density on a bond between two like atoms of a non-metal or metalloid to those atoms.", "Electrons between the atoms, as in an electride, count as an atom's unless the density has a maximum there.", "The values leave out spin–orbit coupling.", "The remaining notes are on the crystal's structure and ground state.", "A partly filled 5f shell has several states in r²SCAN, and a calculation can end in one that is up to 0.1 eV per atom above the lowest, with another gap and another ranking of the magnetic orders.", "The ground state's moments on neptunium are the spins alone, without the orbital moments that spin–orbit coupling brings. The real moments on neptunium, and their order, may be quite different, or they may vanish.", "Without a U, r²SCAN can turn an insulating sulfide or selenide with moments into a metal, as r²SCAN did GaV₄S₈ in our tests, though most such metals had no gap in HSE06 either.", "r²SCAN can give a metal moments that are too large, or that the real one lacks, and can choose the wrong order."], "caution": "The crystal's structure or ground state is in some doubt; see the notes after the results.", "values": {"mean_charges_e": {"Li": 0.9, "Mn": 1.21, "Np": 1.89, "Se": -1.17}, "mean_basin_volumes_Å3": {"Li": 3.9, "Mn": 12.0, "Np": 19.7, "Se": 32.4}}, "structure": {"cell": {"a": 6.678, "b": 11.601, "c": 6.818, "beta": 109}, "sites": [["Li", "2a", 0, 0, 0], ["Li", "4g", 0, 0.3342, 0], ["Mn", "4h", 0, 0.1667, 0.5], ["Np", "2d", 0, 0.5, 0.5], ["Se", "4i", 0.2328, 0, 0.7436], ["Se", "8j", 0.2434, 0.1745, 0.2583]], "relaxed_in": "r²SCAN", "starting_structure": "a calculated one from the Alexandria database"}, "ground_state": {"method": "r²SCAN", "program": "our DFT code", "energy_above_hull_meV_per_atom": 3, "magnetic_order": "ferromagnetic"}, "notes_on_the_results": {"notes": ["The remaining notes are on the crystal's structure and ground state.", "The ground state's Fermi level lies about 0.3 eV below a gap of about 0.5 eV, with 1 hole between them for every 12 atoms. r²SCAN puts the filled 5f levels of neptunium too high and the empty ones too low, which can close a gap, and then makes its magnetic order unreliable."]}, "run_times": {"this_property": ["Our DFT code, r²SCAN single point with Bader charges (12 atoms, 420 k-points, spin-polarised): 2.3 min on 16 vCPUs (Intel Xeon)."]}}